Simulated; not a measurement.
{"formula": "La8PSe4S3", "space_group": "R-3m", "property": "relaxed structure and formation energy", "method": {"name": "r²SCAN+rVV10", "program": "dft"}, "notes": ["A learned potential took the relaxation's first steps, and DFT finished it. No distortion of lower symmetry was looked for, except any that an order of spins or orbitals brings, so the crystal may be unstable against one.", "The hull is built from a list of measured and predicted phases of these elements, in the same method. Most of those were relaxed by a learned potential and then loosely by DFT, which in a few left the potential's cell as it was.", "The states at the Fermi level are averaged over about 0.1 eV.", "A label such as La1 counts that element's sites, in the structure's order.", "The formation energy is relative to double hcp La, black P (measured enthalpies usually start from red P or else from white P, which lies higher), trigonal Se and orthorhombic S₈.", "Our list of phases has no other structure of this formula, so none was compared."], "values": {"formation_energy_eV_per_atom": -2.316, "energy_above_hull_meV_per_atom": 0, "cohesive_energy_eV_per_atom": 5.9, "band_gap_eV": 0.0, "states_at_fermi_level_per_eV_per_atom": 0.48, "unenhanced_sommerfeld_coefficient_mJ_per_K2_per_mol_of_atoms": 1.13, "density_g_per_cm3": 5.98, "volume_Å3_per_atom": 26.98, "magnetic_order": "none", "dimensions_of_bonding": 3, "is_polar": false, "nearest_neighbours_Å": {"La–P": 2.92, "La–S": 2.93, "La–Se": 3.07}, "neighbours": {"La1": "3 S at 2.93 Å and 3 Se at 3.08 Å [LaS₃Se₃ octahedron]", "La2": "1 P at 2.92 Å, 2 S at 2.93 Å and 3 Se (2 at 3.07 and 1 at 3.09 Å) [LaPS₂Se₃ octahedron]", "P": "6 La at 2.92 Å", "Se1": "6 La at 3.09 Å", "Se2": "6 La (4 at 3.07 and 2 at 3.08 Å)", "S": "6 La at 2.93 Å"}, "lowest_mixture_of_other_formulas": [{"formula": "La6PSe5", "space_group": "C2/m", "share_of_atoms": 0.5, "formation_energy_eV_per_atom": -2.236, "structure_is_from": "Alexandria"}, {"formula": "LaS", "space_group": "Fm-3m", "share_of_atoms": 0.375, "formation_energy_eV_per_atom": -2.466, "structure_is_from": "the Materials Project"}, {"formula": "La3PSe2", "space_group": "C2/m", "share_of_atoms": 0.125, "formation_energy_eV_per_atom": -2.187, "structure_is_by_analogy": true}], "energy_above_that_mixture_meV_per_atom": 0}, "structure": {"cell": {"a": 8.445, "c": 20.969}, "sites": [["La", "6c", 0, 0, 0.2561], ["La", "18h", 0.1657, 0.8343, 0.0772], ["P", "3a", 0, 0, 0], ["Se", "3b", 0, 0, 0.5], ["Se", "9d", 0.5, 0, 0.5], ["S", "9e", 0.5, 0, 0]], "relaxed_in": "r²SCAN+rVV10", "before_relaxation": {"source": "a calculated one from the Alexandria database", "space_group": "R-3m", "cell": {"a": 8.467, "c": 21.034}, "sites": [["La", "6c", 0, 0, 0.2562], ["La", "18h", 0.1657, 0.8343, 0.077], ["P", "3a", 0, 0, 0], ["Se", "3b", 0, 0, 0.5], ["Se", "9d", 0.5, 0, 0.5], ["S", "9e", 0.5, 0, 0]]}}, "notes_on_the_results": {"notes": ["Through its 3 Se and 3 S, La1 shares edges with 12 La, and corners with 6 La (La–S/Se–La 180°). Through its 1 P, 3 Se and 2 S, La2 shares edges with 12 La, and corners with 6 La (La–P/S/Se–La 180°).", "No lower state came from starting with parallel spins."], "on_the_method": {"known_error": "On compounds with a large volume per atom in our tests, it missed measured formation enthalpies by 0.06 eV per atom and volumes by 1.7% on average. Its competing phases and elements may have used any of our builds. Put on one zero, their energies agreed within 0.13 meV per atom in nine of ten, but about one magnetic run in fifty ended in another state."}}, "run_times": {"relaxation_and_ground_state": ["The learned potential PET-MAD, first guess at the structure, which DFT may not use (16 atoms): 16 s on 4 vCPUs (AMD EPYC).", "r²SCAN+rVV10 single point, 2 runs (16 atoms): 16 s (108 k-points, light settings) and 21 s (3×3×3 k-mesh, spin-polarised) on 4 vCPUs (AMD EPYC).", "r²SCAN+rVV10 single point, 3 runs (16 atoms): from 11 s (108 k-points, spin-polarised, light settings) to 21 s (8×8×8 k-mesh) on 16 vCPUs (AMD EPYC), summing to 44 s.", "r²SCAN+rVV10 relaxation (16 atoms, 108 k-points, 5 steps): 14 s on 16 vCPUs (AMD EPYC).", "r²SCAN+rVV10 single point with band energies (16 atoms, 5×5×5 k-mesh, bands at 65 k-points): 21 s on 16 vCPUs (AMD EPYC).", "Together these used 25 vCPU-minutes."]}}